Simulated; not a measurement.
{"formula": "BaCa2CdS4", "space_group": "Cmcm", "property": "Bader charges", "method": {"name": "r²SCAN+rVV10, with Bader's analysis of the density", "program": "our DFT code", "known_error": "In our tests on over 100 crystals, our DFT code's and VASP's mean charges of an element differed by 0.01 e in the median, and by about 0.3 e at most, in perchlorates, where our DFT code's match a calculation with all the electrons."}, "notes": ["Sites are numbered by element in the order of the structure's list, and are given only where an element's atoms differ by 0.05 e or more.", "A Bader charge is not an oxidation state: in a salt it's usually smaller, and in an alloy it also counts how the atoms share the space.", "Our own script averages the atoms' charges, and gives any maximum of the density on a bond between two like atoms of a non-metal or metalloid to those atoms.", "The remaining notes are on the crystal's structure and ground state.", "The gap in r²SCAN+rVV10 is typically 20 to 30% too narrow, by our tests."], "structure": {"cell": {"a": 4.13, "b": 13.89, "c": 14.076}, "sites": [["Ba", "4c", 0, 0.1229, 0.25], ["Ca", "8f", 0, 0.3727, 0.0491], ["Cd", "4c", 0, 0.8517, 0.25], ["S", "4a", 0, 0, 0], ["S", "4c", 0, 0.4532, 0.25], ["S", "8f", 0, 0.2625, 0.6143]], "relaxed_in": "r²SCAN+rVV10", "starting_structure": "a calculated one from the Alexandria database"}, "values": {"mean_charges_e": {"Ba": 1.5, "Ca": 1.53, "Cd": 0.81, "S": -1.34}, "charges_of_unlike_sites_e": {"S1": -1.49, "S2": -1.2, "S3": -1.33}, "mean_basin_volumes_Å3": {"Ba": 26.8, "Ca": 13.6, "Cd": 18.1, "S": 32.4}}, "ground_state": {"method": "r²SCAN+rVV10", "program": "our DFT code", "energy_above_hull_meV_per_atom": 65, "magnetic_order": "none"}, "run_times": {"this_property": ["Our DFT code, r²SCAN+rVV10 single point with Bader charges (16 atoms, 96 k-points): 14 s on 16 vCPUs (Intel Xeon)."]}}